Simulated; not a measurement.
{"formula": "Fr2LiAcCl6", "space_group": "Fm-3m", "property": "spin–orbit splittings at the band edges", "method": {"name": "r²SCAN with spin–orbit coupling", "program": "dft", "known_error": "In our tests on 11 semiconductors with no atom heavier than tellurium, r²SCAN's split-off energies were typically 5% under the measured ones (in Carrier and Wei, arXiv:cond-mat/0403409), while its gaps are usually too narrow, and its spin splittings have had only one test against measurement (Sakano et al., arXiv:1205.3005)."}, "notes": ["The bands, and so the gap, were made self-consistent with spin–orbit coupling, with no atom moved.", "The crystal has an inversion, which with time reversal keeps every level twofold, so no band's spins are split.", "The remaining notes are on the crystal's structure and ground state.", "Nearly all the compounds of Fr from which the hull is built are copies of like elements' compounds, so a missing competing phase is likelier than usual.", "The gap of a halide in r²SCAN+rVV10 is typically 25 to 35% too narrow, by our tests."], "values": {"r²SCAN_gap_without_the_coupling_eV": 5.82, "r²SCAN_gap_with_the_coupling_eV": 5.81, "valence_top_at": "Γ", "conduction_bottom_at": "Γ", "valence_spin_splitting_meV": 0, "valence_spin_splitting_coefficient_α_eV_Å": 0, "conduction_spin_splitting_meV": 0, "conduction_spin_splitting_coefficient_α_eV_Å": 0}, "structure": {"cell": {"a": 10.822}, "sites": [["Fr", "8c", 0.25, 0.25, 0.25], ["Li", "4a", 0, 0, 0], ["Ac", "4b", 0.5, 0.5, 0.5], ["Cl", "24e", 0.2369, 0, 0]], "relaxed_in": "r²SCAN+rVV10", "starting_structure": "a guess, made by putting other elements into another crystal's structure, with its cell estimated from like compounds, by learned potentials and a fit to DFT's volumes"}, "ground_state": {"method": "r²SCAN+rVV10", "program": "dft", "energy_above_hull_meV_per_atom": 27, "magnetic_order": "none"}, "notes_on_the_results": {"notes": ["Without the coupling, the valence edge at Γ is a threefold level. With it, the second pair of levels there lies under 1 meV lower than the first, and the third 63 meV lower. The closest fit to one threefold level has a split-off energy of 63 meV. That doesn't count as a value, since without the coupling another level lies only 218 meV beyond it, and may be among those pairs.", "Without the coupling, the conduction edge isn't a threefold level that lies clear of the other bands, so it gets no split-off energy."]}, "run_times": {"this_property": ["r²SCAN single point, 2 runs (10 atoms): 10 s (3×3×3 k-mesh) and 13 s (5×5×5 k-mesh) on 4 vCPUs (Intel Xeon).", "r²SCAN single point with band energies, 2 runs (10 atoms, 3×3×3 k-mesh): 8 s (bands at 2 k-points) and 12 s (bands at 20 k-points) on 4 vCPUs (Intel Xeon).", "r²SCAN+SOC single point with band energies (10 atoms, 3×3×3 k-mesh, with a search for the band edges over many further k-points): 84 s on 16 vCPUs (Intel Xeon).", "Together these used 25 vCPU-minutes."]}}